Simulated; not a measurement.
{"formula": "NaBeMnSe3", "space_group": "Cmcm", "property": "relaxed structure and formation energy", "method": {"name": "r²SCAN", "program": "dft", "known_error": "On magnetic metals in our tests, it missed measured formation enthalpies by 0.08 eV per atom and volumes by 2% on average. Its competing phases and elements may have used any of our builds. Put on one zero, their energies agreed within 0.13 meV per atom in nine of ten, but about one magnetic run in fifty ended in another state."}, "notes": ["A learned potential took the relaxation's first steps, and DFT finished it. No distortion of lower symmetry was looked for, except any that an order of spins or orbitals brings, so the crystal may be unstable against one.", "The hull is built from a list of measured and predicted phases of these elements, in the same method. Most of those were relaxed by a learned potential and then loosely by DFT, which in a few left the potential's cell as it was.", "In our tests the cohesive energies of 22 transition metals missed by 0.4 eV per atom on average, and a compound carries its elements' errors in proportion.", "The states at the Fermi level are averaged over about 0.1 eV.", "A label such as Se1 counts that element's sites, in the structure's order.", "Our list of phases has no other structure of this formula, so none was compared.", "Without a U, r²SCAN can turn an insulating sulfide or selenide with moments into a metal, as r²SCAN did GaV₄S₈ in our tests, though most such metals had no gap in HSE06 either.", "r²SCAN can give a metal moments that are too large, or that the real one lacks, and can choose the wrong order."], "structure": {"cell": {"a": 3.651, "b": 13.359, "c": 10.258}, "sites": [["Na", "4c", 0, 0.251, 0.25], ["Be", "4c", 0, 0.5268, 0.25], ["Mn", "4a", 0, 0, 0], ["Se", "4c", 0, 0.9275, 0.25], ["Se", "8f", 0, 0.3789, 0.57]], "relaxed_in": "r²SCAN", "before_relaxation": {"source": "a calculated one from the Open Quantum Materials Database", "space_group": "Cmcm", "cell": {"a": 3.662, "b": 13.557, "c": 10.076}, "sites": [["Na", "4c", 0, 0.2534, 0.25], ["Be", "4c", 0, 0.5305, 0.25], ["Mn", "4a", 0, 0, 0], ["Se", "4c", 0, 0.9314, 0.25], ["Se", "8f", 0, 0.3783, 0.5664]]}}, "values": {"formation_energy_eV_per_atom": -0.951, "energy_above_hull_meV_per_atom": 33, "cohesive_energy_eV_per_atom": 3.57, "band_gap_eV": 0.0, "states_at_fermi_level_per_eV_per_atom": 0.23, "unenhanced_sommerfeld_coefficient_mJ_per_K2_per_mol_of_atoms": 0.54, "density_g_per_cm3": 4.3, "volume_Å3_per_atom": 20.85, "magnetic_order": "antiferromagnetic", "kind_of_order_is_decided_in_this_method": true, "net_moment_μB_per_formula_unit": 0.0, "dimensions_of_bonding": 3, "is_polar": false, "nearest_neighbours_Å": {"Be–Se": 2.23, "Mn–Se": 2.54, "Na–Se": 2.98}, "neighbours": {"Na": "8 Se (2 at 2.98, 4 at 3.12 and 2 at 3.70 Å), 3 Be (2 at 3.51 and 1 at 3.68 Å) and 2 Na at 3.65 Å [1 more Se at 4.32 Å]", "Be": "4 Se (2 at 2.23 and 2 at 2.26 Å) [BeSe₄ tetrahedron]", "Mn": "6 Se (4 at 2.54 and 2 at 2.74 Å) [MnSe₆ octahedron]", "Se1": "2 Be at 2.26 Å (108° apart), 2 Mn at 2.74 Å and 2 Na at 2.98 Å", "Se2": "1 Be at 2.23 Å, 2 Mn at 2.54 Å and 3 Na (2 at 3.12 and 1 at 3.70 Å)"}, "shortest_distances_of_other_pairs_Å": {"Be–Mn": 3.17, "Be–Be": 3.65, "Mn–Mn": 3.65}, "lowest_mixture_of_other_formulas": [{"formula": "NaMnSe2", "space_group": "R-3m", "share_of_atoms": 0.667, "formation_energy_eV_per_atom": -1.007, "structure_is_by_analogy": true}, {"formula": "BeSe", "space_group": "F-43m", "share_of_atoms": 0.333, "formation_energy_eV_per_atom": -0.939, "structure_is_from": "the Materials Project"}], "energy_above_that_mixture_meV_per_atom": 33}, "notes_on_the_results": {"notes": ["Through its 8 Se, Na shares faces with 2 Na, edges with 4 Na, 3 Be and 6 Mn, and corners with 4 Be and 4 Mn. Through its 4 Se, Be shares edges with 3 Na and 4 Mn, and corners with 4 Na and 2 Be (Be–Se–Be 108°). Through its 6 Se, Mn shares edges with 6 Na, 4 Be and 2 Mn, and corners with 4 Na and 2 Mn (Mn–Se–Mn 139°).", "The formation energy is relative to bcc Na, hcp Be, antiferromagnetic δ-Mn (lower in r²SCAN than its usual form) and trigonal Se.", "It has no gap, as the valence and conduction bands overlap, by at least 0.52 eV."]}, "run_times": {"relaxation_and_ground_state": ["The learned potential PET-OMat, first guess at the structure, which DFT may not use (12 atoms): 13 s on 4 vCPUs (Intel Xeon).", "r²SCAN single point (12 atoms, 40 k-points, spin-polarised): 25 s on 4 vCPUs (Intel Xeon).", "r²SCAN single point, 16 runs (spin-polarised): from 10 s (12 atoms, 192 k-points, light settings) to 89 s (48 atoms, 48 k-points, light settings) on 16 vCPUs, summing to 9.3 min.", "r²SCAN relaxation, 5 runs (spin-polarised): from 32 s (12 atoms, 160 k-points, 6 steps) to 2.2 min (24 atoms, 90 k-points, 6 steps) on 16 vCPUs (Intel Xeon), summing to 5.8 min.", "r²SCAN single point with band energies, 3 runs (24 atoms, 270 k-points, spin-polarised): from 90 s (bands at 54 k-points) to 3.2 min (bands at 174 k-points) on 16 vCPUs (Intel Xeon), summing to 6.4 min.", "Together these used 5.7 vCPU-hours."]}}